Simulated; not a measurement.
{"formula": "In3SeF7", "space_group": "P3m1", "property": "lattice thermal conductivity", "of": {"temperature_K": 600}, "method": {"name": "the phonons' Boltzmann equation with three-phonon, four-phonon and isotope scattering, and wave-like tunnelling between branches, on forces from r²SCAN+rVV10", "program": "The DFT code, phono3py 4.13 and FourPhonon 1.3, with our own scripts for the force constants", "known_error": "In our tests near 300 K, some in PBEsol, crystals that were too anharmonic for this method or had imaginary modes came out at 0.3 to 4 times the measured value."}, "notes": ["The crystal is taken as perfectly ordered, and any mixing of its elements on one kind of site, as in a solid solution, would usually lower the conductivity, and greatly if their masses differ widely.", "An element's sites are numbered in the order in which the structure lists them.", "Wavevectors q are in the reciprocal axes of the conventional cell.", "The remaining notes are on the crystal's structure and ground state.", "The gap of a halide in r²SCAN+rVV10 is typically 25 to 35% too narrow, by our tests."], "caution": "Some of these results are doubtful; see the notes after them.", "values": {"conductivity_W_per_m_K": null}, "structure": {"cell": {"a": 6.814, "c": 5.673}, "sites": [["In", "3d", 0.1623, 0.8377, 0], ["Se", "1a", 0, 0, 0.3099], ["F", "1b", "1/3", "2/3", 0.8115], ["F", "3d", 0.4823, 0.5177, 0.1498], ["F", "3d", 0.8566, 0.1434, 0.8036]], "relaxed_in": "r²SCAN+rVV10", "starting_structure": "a calculated one from the Alexandria database"}, "ground_state": {"method": "r²SCAN+rVV10", "program": "dft", "energy_above_hull_meV_per_atom": 141, "magnetic_order": "none"}, "notes_on_the_results": {"notes": ["The conductivity isn't settled, since in displacements as large as thermal motion's at 600 K the cubic forces are 30.2% of the harmonic ones, and we trust force constants of the lattice at rest only up to 30%. The fitted force constants give no imaginary phonon.", "Its phonons' widths are on average 20.2% of their frequencies, counting none as over 100%, where we trust this perturbation theory only up to 8%. Without four-phonon scattering, whose calculated rates are unsure once they are so high, the mean width would be 9.6%. Much of the heat would pass by tunnelling between modes, which this method overestimates in a crystal of weakly bound layers, chains or molecules. The solution itself came to 0.70 W/(m K), as a mean over directions. That and the figures below may be far off, and count as no values. In our tests, crystals that were too anharmonic mostly came out at 0.4 to 0.9 times their measured conductivities, but CuI at 4 times. The force constants were fitted to the forces in 128 randomly displaced supercells, with Born charges found by perturbation theory with r²SCAN.", "By direction, the solution came to 0.91 W/(m K) in the plane of a and b, and 0.29 along c. The lowest isn't settled, since much of it is tunnelling between modes, which this method overestimates across weakly bound layers or chains.", "The heat capacity is 1.93 MJ/(m³ K). In displacements as large as classical thermal motion's, the cubic forces are 30% of the harmonic ones. The strongest bonds set that figure, which says little of a loosely held atom. Over all the modes, most of which carry little heat, the phonons' widths are on average 20.2% of their frequencies, and would be 9.6% without four-phonon scattering. Four-phonon collisions make 40% of the scattering of those that carry the heat.", "Half of the heat is carried by phonons below 28 cm⁻¹, and nine tenths below 72, in a spectrum that reaches 518 and whose widest gap runs from 307 to 344. Half is carried by free paths of over 4.1 nm, in modes that hold 0.85% of the heat capacity. Half is carried by phonons that are faster than 2.4 km/s, and half by those that live longer than 2.5 ps. These medians follow whichever modes still carry the heat, so more scattering can raise them.", "By frequency, in steps of 20 cm⁻¹ from zero, the shares of the heat are 21, 50, 13, 8, 1, 1, 1 and 0%, with 5% above 160. By branch, counted from the lowest at each wavevector, the first 6 carry 16, 33, 26, 4, 10 and 3%, and the other 27 together 7%.", "These are the 8 modes with the largest shares of the heat on this mesh of 891 wavevectors, each with its number of equivalent wavevectors, its frequency, speed and lifetime, and their joint share: branch 3 at q = (1/9, 0, 0), ×6, 27 cm⁻¹, 4.2 km/s, 4.1 ps, 4.7%; branch 3 at q = (1/9, 0, 1/11), ×6, 27 cm⁻¹, 4.1 km/s, 3.9 ps, 3.6%; branch 3 at q = (1/9, 0, 2/11), ×6, 27 cm⁻¹, 4.0 km/s, 4.0 ps, 2.9%; branch 3 at q = (0, 1/9, 1/11), ×6, 27 cm⁻¹, 4.2 km/s, 2.9 ps, 2.7%; branch 2 at q = (1/9, 0, 0), ×6, 14 cm⁻¹, 1.9 km/s, 9.4 ps, 2.3%; branch 3 at q = (0, 1/9, 2/11), ×6, 28 cm⁻¹, 4.0 km/s, 2.9 ps, 2.1%; branch 2 at q = (1/9, 0, 5/11), ×6, 28 cm⁻¹, 3.8 km/s, 3.2 ps, 1.9%; branch 3 at q = (0, 1/9, 3/11), ×6, 29 cm⁻¹, 3.6 km/s, 3.2 ps, 1.8%. The modes nearest Γ also stand for the longer waves that the mesh misses, so their shares, and those of the lowest frequencies, depend on the mesh. The four-phonon rates are sampled at random, so the lifetime and share of a mode that is scattered mostly that way can be far off.", "It would be 48% higher without four-phonon scattering, the same with one isotope of each element, and 1% lower by relaxation times, which treat every collision as resisting the flow. Tunnelling between modes gives 51% of it, or 0.36 W/(m K), which is left out of the shares of the heat above. Our own correction for the longest sound waves, which phono3py's mesh samples poorly, gives 5% of the conductivity. In grains of 100 nm, whose walls scatter every phonon, it is 0.68 W/(m K), or 97% as much. That includes 0.36 W/(m K) of tunnelling, which was calculated again with the walls' scattering added to the modes' widths. Of the heat in those grains, tunnelling aside, half is carried below 29 cm⁻¹ and nine tenths below 72, and the lowest three branches carry 74%. Tunnelling isn't calculated again for the mean values without four-phonon scattering and with one isotope of each element, but is held at 0.36 W/(m K).", "By the fitted force constants, the lowest optical mode at Γ is 51 cm⁻¹, moving the atoms mostly perpendicular to c, with 85% of its kinetic energy on In and 15% on F; and the lowest mode of the waves that double the cell, at A, is 10 cm⁻¹, moving the atoms mostly perpendicular to c, with 62% of its kinetic energy on In, 23% on F (11% on F2) and 15% on Se. Under 40 cm⁻¹ the fit can be off by tens of cm⁻¹, and can hide a weak instability. A mode can be low because its atoms are heavy, so these shares needn't show which atom is held most loosely.", "At 600 K its phonons are strongly damped. Heat then also shifts their frequencies, which is left out, and can change the value by a third or more.", "In its harmonic spectrum, by frozen waves, a mode at Γ or on the zone's boundary is too soft, beside the calculation's noise, to be sure of its frequency or that it's real."]}, "run_times": {"this_property": ["Drawing of randomly displaced supercells: 1 s on 4 vCPUs (Intel Xeon).", "r²SCAN+rVV10 single point, 76 runs: from 8 s (33 atoms, 4 k-points) to 25 s (33 atoms, 2×2×2 k-mesh) on 4 vCPUs, summing to 18 min.", "r²SCAN+rVV10 single point, 56 runs: from 4 s (55 atoms, 3 k-points) to 27 s (55 atoms, 6 k-points) on 16 vCPUs, summing to 9.0 min.", "r²SCAN DFPT permittivity and Born charges with their ground state (11 atoms, 48 k-points, further k-points of its own for the field's response): 11 s on 16 vCPUs (AMD EPYC).", "phono3py and FourPhonon, phonon Boltzmann transport with three-phonon scattering and randomly sampled four-phonon processes, after a fit of force constants to given forces (11 atoms, 891 three-phonon q-points): 5.1 min on 16 vCPUs (AMD EPYC).", "Together these used 5.0 vCPU-hours."]}}